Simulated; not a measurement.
{"formula": "C12H8N4S", "space_group": "C2/c", "property": "band gap", "method": {"name": "HSE06, without phonons or spin–orbit coupling, but for the values that name the coupling", "program": "dft", "known_error": ""}, "notes": ["HSE06's band edges were sought on its k-mesh, at points where the ground state's bands lie at or near their edges, and where its own levels pointed to a narrower gap. So a place that symmetry doesn't fix is usually taken from those bands, and is only rough.", "Coordinates of k are in the reciprocal axes of the conventional cell."], "values": {"band_gap_eV": 3.56, "gap_type": "indirect", "valence_top_at": "Γ", "conduction_bottom_at": "zone-boundary point k = (0.5, 0.5, 0)", "least_direct_gap_eV": 3.62, "least_direct_gap_at": "near k = (1, 0.2, 0)", "band_gap_with_spin_orbit_eV": 3.56}, "structure": {"cell": {"a": 26.332, "b": 5.685, "c": 6.838, "beta": 104.65}, "sites": [["C", "8f", 0.0447, 0.1493, 0.2429], ["C", "8f", 0.0984, 0.1992, 0.2364], ["C", "8f", 0.1131, 0.4177, 0.175], ["C", "8f", 0.1375, 0.0279, 0.2957], ["C", "8f", 0.1649, 0.4525, 0.1713], ["C", "8f", 0.2005, 0.2685, 0.228], ["H", "8f", 0.0843, 0.4428, 0.6314], ["H", "8f", 0.1276, 0.1406, 0.8508], ["H", "8f", 0.1779, 0.3802, 0.6252], ["H", "8f", 0.241, 0.2916, 0.2218], ["N", "8f", 0.0253, 0.0634, 0.7461], ["N", "8f", 0.1872, 0.06, 0.2912], ["S", "4e", 0, 0.3697, 0.25]], "relaxed_in": "r²SCAN+rVV10", "starting_structure": "a measured one from the Crystallography Open Database"}, "ground_state": {"method": "r²SCAN+rVV10", "program": "dft", "energy_above_hull_meV_per_atom": 266, "band_gap_eV": 2.8, "magnetic_order": "none"}, "notes_on_the_results": {"notes": ["Spin–orbit coupling doesn't change the gap in r²SCAN on this structure, and so is taken not to change HSE06's.", "The remaining notes are on the crystal's structure and ground state.", "Its volume ends 6% smaller than in the measured structure from which it began. The calculation leaves out thermal and zero-point expansion."]}, "run_times": {"this_property": ["HSE06 single point with band energies (50 atoms, 25 k-points, bands at 7 k-points): 34 s on 16 vCPUs (AMD EPYC).", "r²SCAN single point, 2 runs (50 atoms): 6 s (25 k-points) and 9 s (80 k-points) on 16 vCPUs (AMD EPYC).", "r²SCAN single point with band energies, 3 runs (50 atoms, 25 k-points): from 7 s (bands at 10 k-points) to 16 s (bands at 55 k-points) on 16 vCPUs, summing to 35 s.", "r²SCAN+SOC single point with band energies (50 atoms, 25 k-points, with a search for the band edges over many further k-points): 51 s on 16 vCPUs (Intel Xeon).", "Together these used 36 vCPU-minutes.", "Of these, the runs added for a study of the band edges with spin–orbit coupling (methods run: r²SCAN, r²SCAN+SOC) used 27 vCPU-minutes.", "A calculation may also rest on runs that weren't added for it."]}}